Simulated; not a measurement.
{"formula": "LiTl2U2S6", "space_group": "C2/m", "property": "orbital make-up of the electronic states", "method": {"name": "r²SCAN+rVV10, with Löwdin's projections of the states", "program": "our DFT code", "known_error": "In our tests on 61 crystals, our DFT code and VASP agreed within 0.05 eV on a centre and 1 point on a share nine times in ten, but another choice of orbitals often changes a share by 10 to 60% of itself, and typically moves a centre by 0.1 eV, or by 0.3 for an early metal's d and 0.7 for a metal's p."}, "notes": ["Our DFT code projects the states on free atoms' orbitals, made orthogonal by Löwdin's method, and our own script averages over energy, so counts and shares are approximate.", "A shell's centre is the mean energy of the middle 80% of its filled states, over all its element's atoms, and its marks are the means around their 10% and 90% points. Its count includes its share of the bonds, so a formally empty shell has one too.", "Energies are from the Fermi level, and states are counted down to −12 eV, or −17 for Tl 6s, Tl 6p, U 6d and S 3p. A shell may have gaps between its marks, so its centre is a mean and needn't be a level. Weight in a distant band can pull a mark far out, and the centre too.", "In reality the 5f states of U are much changed by spin–orbit coupling and by correlation, which are left out, so their figures are only a rough guide.", "Densities of states are of both spins, and are converged to about 5%, except beside narrow peaks and in dips. Those at the Fermi level are averaged over about 0.1 eV, so beside a steep edge they take in its tail.", "The rest of the states lies in shells that aren't named, such as most elements' outer s, or in no orbital, as between the atoms. Most metals' empty p shells aren't projected on, so their neighbours' counts and shares take in part of that weight.", "The d shell of U is wide enough to take in part of the neighbours' states, so its weight in the filled states and at the Fermi level can be too high.", "These states are calculated without spin–orbit coupling, which would split Tl 6p.", "The remaining notes are on the crystal's structure and ground state.", "A partly filled 5f shell has several states in r²SCAN, and a calculation can end in one that is up to 0.1 eV per atom above the lowest, with another gap and another ranking of the magnetic orders.", "The ground state's moments on uranium are the spins alone, without the orbital moments that spin–orbit coupling brings. The real moments on uranium, and their order, may be quite different, or they may vanish.", "r²SCAN puts the filled 5f levels of uranium too high and the empty ones too low, which can close a gap.", "The ground state's two gaps alone don't show whether spin–orbit coupling has inverted the bands.", "r²SCAN+rVV10 can give a metal moments that are too large, or that the real one lacks, and can choose the wrong order."], "caution": "The crystal's structure or ground state is in some doubt; see the notes after the results.", "structure": {"cell": {"a": 6.824, "b": 11.919, "c": 7.674, "beta": 105.81}, "sites": [["Li", "2a", 0, 0, 0], ["Tl", "4h", 0, 0.1575, 0.5], ["U", "4g", 0, 0.334, 0], ["S", "4i", 0.28, 0, 0.8128], ["S", "8j", 0.2358, 0.1783, 0.1984]], "relaxed_in": "r²SCAN+rVV10", "starting_structure": "a calculated one from the Alexandria database"}, "values": {"filled_shells": {"Tl 6s": {"electrons_per_atom": 1.9, "centre_eV": -4.82, "lower_mark_eV": -6.3, "upper_mark_eV": -1.6}, "Tl 6p": {"electrons_per_atom": 0.9, "centre_eV": null, "lower_mark_eV": null, "upper_mark_eV": -2.3}, "U 6d": {"electrons_per_atom": 2.5, "centre_eV": null, "lower_mark_eV": null, "upper_mark_eV": -2.3}, "U 5f": {"electrons_per_atom": 2.8, "centre_eV": -1.42, "lower_mark_eV": -2.9, "upper_mark_eV": -0.3}, "S 3p": {"electrons_per_atom": 4.5, "centre_eV": -2.91, "lower_mark_eV": -4.4, "upper_mark_eV": -1.9}}, "states_at_the_fermi_level_per_eV_per_atom": 0.13, "mean_states_per_eV_per_atom_in_ranges_from_the_fermi_level": {"−1.5 to 0 eV": 0.22, "−0.3 to 0 eV": 0.19, "0 to 0.3 eV": 0.25, "0 to 1.5 eV": 0.97}, "shares_at_the_fermi_level_percent": {"U 5f": 83, "S 3p": 6, "U 6d": 6, "Tl 6p": 1, "the rest": 3}, "states_at_the_fermi_level_per_eV_per_atom_of_its_element": {"Tl 6s": 0.001, "Tl 6p": 0.008, "U 6d": 0.046, "U 5f": 0.6, "S 3p": 0.016}}, "ground_state": {"method": "r²SCAN+rVV10", "program": "our DFT code", "energy_above_hull_meV_per_atom": 18, "magnetic_order": "antiferromagnetic", "kind_of_order_is_decided_in_this_method": false}, "notes_on_the_results": {"notes": ["Part of Tl 6p lies far down, among the s bands, which pull its lower mark down to −12.6 eV, and can pull its centre too, which comes out at −4.92 eV, so neither is given as a value.", "Part of U 6d lies far down, among the s bands, which pull its lower mark down to −12.9 eV, and can pull its centre too, which comes out at −5.10 eV, so neither is given as a value.", "Within 1.5 eV of the Fermi level the density of states, per eV and atom and averaged over about 0.1 eV, is highest (2.40) at +1.20 eV. Unaveraged, it is under 0.002, as in a gap or a very light band, from about −1.33 to −0.93 eV.", "The remaining notes are on the crystal's structure and ground state.", "The magnetic order is undecided, since the lowest states are too close to rank with confidence.", "The ground state's bands, in r²SCAN+rVV10, touch or overlap only slightly, and that functional can close a real gap."]}, "run_times": {"this_property": ["Our DFT code, r²SCAN+rVV10 single point with density of states (22 atoms, 108 k-points, 605-point k-mesh for the density of states, spin-polarised): 8.5 min on 16 vCPUs (Intel Xeon)."]}}